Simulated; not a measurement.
{"formula": "Mg3(PO4)2", "space_group": "P2_1/c", "property": "relaxed structure and ground state", "method": {"name": "r²SCANh", "program": "dft", "in_general": "The crystal is relaxed with density functional theory in a plane-wave PAW code, using r²SCANh, a hybrid of r²SCAN with a tenth of exact exchange, with spin. DFT starts from a learned potential's guess (PET-MAD or PET-OMat) where that lies near the starting structure, and from the starting structure too where the guess goes far. A few collinear magnetic orders are tried wherever a moment survives, and the relaxation keeps the starting symmetry unless such an order lowers it. All this is at 0 K, for perfectly ordered crystals, without zero-point energy, spin–orbit coupling, a Hubbard U or long-range dispersion forces. Here r²SCAN relaxes each crystal first and searches its magnetic orders. r²SCANh then relaxes it again on a coarser k-mesh, and its energy is corrected to the usual mesh by the change that r²SCAN shows between the two. That leaves an error of about 2 meV per atom in an insulator, and up to 20 in a metal. Where both functionals give a crystal no moments and a gap of over 0.15 eV, and r²SCAN shows that the coarser mesh displaces its structure, that is corrected in the same way."}, "values": {"volume_Å3_per_atom": 12.1, "density_g_per_cm3": 2.78, "formation_energy_eV_per_atom": -2.883, "band_gap_eV": 6.89, "least_direct_gap_eV": 6.92, "magnetic_order": "none"}, "structure": {"cell": {"a": 5.074, "b": 8.187, "c": 8.825, "beta": 120.9}, "sites": [["Mg", "2a", 0, 0, 0], ["Mg", "4e", 0.0121, 0.1435, 0.6076], ["P", "4e", 0.3363, 0.6952, 0.301], ["O", "4e", 0.1824, 0.6356, 0.7395], ["O", "4e", 0.1923, 0.5753, 0.1451], ["O", "4e", 0.2596, 0.645, 0.4414], ["O", "4e", 0.3176, 0.1989, 0.1233]], "relaxed_in": "r²SCANh", "starting_structure": "a measured one from the Crystallography Open Database", "before_relaxation": {"space_group": "P2_1/c", "cell": {"a": 5.071, "b": 8.282, "c": 8.832, "beta": 120.93}, "sites": [["Mg", "2a", 0, 0, 0], ["Mg", "4e", 0.0175, 0.1432, 0.6095], ["P", "4e", 0.3359, 0.6946, 0.3004], ["O", "4e", 0.1878, 0.6371, 0.7408], ["O", "4e", 0.1914, 0.5759, 0.1455], ["O", "4e", 0.2599, 0.6446, 0.4411], ["O", "4e", 0.3226, 0.1995, 0.1262]]}}, "measured": ["Measured at 296 K: a = 5.071 Å, b = 8.282 Å, c = 8.832 Å and β = 120.93° (Hong et al., Acta Crystallographica C, 2010; COD 2017953). The relaxed volume is 1.1% smaller. In the measured cell, the relaxed fractional coordinates put every atom within 0.03 Å of its measured place."], "notes_on_the_results": {"notes": ["Relaxed Mg₃(PO₄)₂: space group P2_1/c, 26 atoms in the primitive cell, 12.10 Å³ per atom, 2.78 g/cm³", "Neighbours: Mg1 has 6 O (2 at 2.03, 2 at 2.13 and 2 at 2.15 Å) [MgO₆ octahedron, angles 81 to 99°]. Mg2 has 5 O at 1.96 to 2.12 Å. P has 4 O (2 at 1.53, 1 at 1.54 and 1 at 1.55 Å). O1, O2, O3 and O4 have 1 P at 1.53 to 1.55 Å and 2 Mg at 1.96 to 2.15 Å. The shortest Mg–Mg distance is 2.98 Å.", "Formation energy: −2.883 eV per atom, from hcp Mg (space group P6_3/mmc), black P (space group Cmce; measured enthalpies usually start from red P or else from white P, which lies higher) and O₂ molecules.", "Magnetism: no moments.", "r²SCAN had relaxed the crystal to 12.18 Å³ per atom.", "Band gap (r²SCANh): 6.89 eV, indirect, from a point near k = (0, 0, 0.33) to Γ. At their nearest, the two edges' k-points lie 0.28 Å⁻¹ apart. The least direct gap is 6.92 eV, at Γ. On this structure r²SCAN's gap is 5.99 eV, and its least direct gap is 6.01 eV. Here k is in the reciprocal axes of the conventional cell."]}, "run_times": {"this_calculation": ["r²SCAN single point, 3 runs (26 atoms): from 8 s (36 k-points, spin-polarised) to 10 s (144 k-points) on 16 vCPUs (AMD EPYC), summing to 27 s.", "r²SCAN single point (26 atoms, 12 k-points): 4 s on 4 vCPUs (AMD EPYC).", "r²SCAN relaxation (26 atoms, 36 k-points, 5 steps): 9 s on 16 vCPUs (AMD EPYC).", "r²SCANh relaxation (26 atoms, 12 k-points, 5 steps): 72 s on 16 vCPUs (Intel Xeon).", "r²SCAN single point with band energies, 2 runs (26 atoms, 36 k-points): 8 s (bands at 21 k-points) and 15 s (bands at 112 k-points) on 16 vCPUs (AMD EPYC).", "r²SCANh single point with band energies (26 atoms, 20 k-points, bands at 1 k-point): 18 s on 16 vCPUs (Intel Xeon).", "Together these used 40 vCPU-minutes."]}}